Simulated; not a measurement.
{"formula": "ZrMnSb2", "space_group": "C2/m", "property": "Bader charges", "method": {"name": "r²SCAN, with Bader's analysis of the density", "program": "our DFT code", "known_error": "In our tests on over 100 crystals, our DFT code's and VASP's mean charges of an element differed by 0.01 e in the median, and by about 0.3 e at most, in perchlorates, where our DFT code's match a calculation with all the electrons."}, "notes": ["Sites are numbered by element in the order of the structure's list, and are given only where an element's atoms differ by 0.05 e or more.", "A Bader charge is not an oxidation state: in a salt it's usually smaller, and in an alloy it also counts how the atoms share the space.", "Our own script averages the atoms' charges, and gives any maximum of the density on a bond between two like atoms of a non-metal or metalloid to those atoms.", "Electrons between the atoms, as in an electride, count as an atom's unless the density has a maximum there.", "The values leave out spin–orbit coupling.", "The remaining notes are on the crystal's structure and ground state.", "r²SCAN can give a metal moments that are too large, or that the real one lacks, and can choose the wrong order."], "caution": "The crystal's structure or ground state is in some doubt; see the notes after the results.", "values": {"mean_charges_e": {"Zr": 1.42, "Mn": 0.4, "Sb": -0.91}, "charges_of_unlike_sites_e": {"Sb1": -0.95, "Sb2": -0.87}, "mean_basin_volumes_Å3": {"Zr": 16.1, "Mn": 15.2, "Sb": 31.8}}, "structure": {"cell": {"a": 16.077, "b": 4, "c": 6.761, "beta": 119.21}, "sites": [["Zr", "4i", 0.1215, 0, 0.1476], ["Mn", "4i", 0.3184, 0, 0.1248], ["Sb", "4i", 0.2181, 0, 0.6578], ["Sb", "4i", 0.5021, 0, 0.2325]], "relaxed_in": "r²SCAN", "starting_structure": "a calculated one from the Alexandria database"}, "ground_state": {"method": "r²SCAN", "program": "our DFT code", "energy_above_hull_meV_per_atom": 80, "magnetic_order": "antiferromagnetic"}, "notes_on_the_results": {"notes": ["The remaining notes are on the crystal's structure and ground state.", "The crystal's relaxation moved far from the starting structure."]}, "run_times": {"this_property": ["Our DFT code, r²SCAN single point with Bader charges (16 atoms, 288 k-points, spin-polarised): 2.1 min on 16 vCPUs (Intel Xeon)."]}}